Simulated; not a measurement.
{"formula": "Tl2Pu2Cl7", "space_group": "Cmmm", "property": "magnetic ordering temperature, exchange couplings and magnons", "method": {"name": "r²SCAN linear response, with a classical Monte Carlo", "program": "The DFT code and UppASD 6.0.2", "known_error": "Our tests had too few crystals with such spins to give its error, but a weak ferromagnet's temperature can be over ten times too high."}, "notes": ["These values belong to the calculated collinear order, which may well not be the real one, and another order would have others.", "The spins are turned slightly, with all the electrons free to relax, and the energy is mapped on E = −Σ J e·e over pairs of unit vectors, so a positive J favours parallel spins.", "The response is on a k-mesh of 343 points, with 122 empty bands and a smearing of 0.1 eV.", "The response leaves out the U with which the crystal was relaxed.", "The Curie–Weiss temperature is much rougher than an ordering temperature, and can have the wrong sign where couplings compete.", "The remaining notes are on the crystal's structure and ground state.", "The ground state's moments on plutonium are the spins alone, without the orbital moments that spin–orbit coupling brings. The real moments on plutonium, and their order, may be quite different, and in many such metals they vanish.", "r²SCAN+U can choose the wrong magnetic order, or give one to a crystal that really has none."], "caution": "Some of these results are doubtful; see the notes after them.", "values": {"curie_temperature_K": null}, "structure": {"cell": {"a": 8.919, "b": 10.549, "c": 7.217}, "sites": [["Tl", "4g", 0.2757, 0, 0], ["Pu", "4j", 0, 0.2228, 0.5], ["Cl", "2c", 0.5, 0, 0.5], ["Cl", "4k", 0, 0, 0.2635], ["Cl", "8m", 0.25, 0.25, 0.2561]], "relaxed_in": "r²SCAN+U (U = 1 eV on Pu)", "starting_structure": "a calculated one from the Alexandria database"}, "ground_state": {"method": "r²SCAN+U", "program": "dft", "energy_above_hull_meV_per_atom": 36, "magnetic_order": "ferromagnetic", "kind_of_order_is_decided_in_this_method": false}, "notes_on_the_results": {"notes": ["Because of the f moments of Pu, none of the figures below is given as a value.", "An oxide or a halide without a gap is often a false metal, whose couplings can be far from the real crystal's.", "In this calculation it is a metal. Its spins are Pu 5.50 μB, with what they induce around them. Spin–orbit coupling is left out, and the functional describes the f moments of Pu badly, so what follows may be far from the truth.", "The chief couplings in meV, each with the first atom's number of such neighbours: Pu–Pu +5.83 (2 at 4.50 Å), +1.05 (1 at 4.70 Å), +4.10 (1 at 5.85 Å), +0.02 (2 at 7.22 Å).", "All of one atom's couplings add up to: Pu +17.3 meV. The model fades them out between 7 and 14 Å, and each sum is of the faded ones, though the chief couplings are given whole.", "In the model this order is stable against every small turn, so no spiral, canting or other order lies lower.", "In a classical Monte Carlo (UppASD) it orders at 32 K, against 67 K in mean field. In one direction its order has next to no stiffness, since its layers or chains are hardly coupled or since couplings cancel, and a lone layer or chain of such spins never quite orders. So the Monte Carlo's figure is only an estimate: the temperature at which the order spreads across the finite sample that was simulated, or across one of its layers. Whether and where the real crystal orders would depend on its anisotropy and on quantum fluctuations, which are left out. The Curie–Weiss temperature is +67 K.", "Magnons, by UppASD's linear spin-wave theory without anisotropy: their band is 12 meV wide, and the stiffness D of ħω = Dq² is 11 meV Å², the geometric mean of three principal values that run from 1.1 to 46. That is an exchange stiffness A of 0.14 pJ/m. The higher magnons would be broadened by the electrons' spin flips.", "The remaining notes are on the crystal's structure and ground state.", "The magnetic order is undecided, since the lowest states are too close to rank with confidence.", "The crystal comes out as a metal with its U, which suits insulators: a U favours moments, and an order of charges or orbitals that would open a gap can be missed."]}, "run_times": {"this_property": ["r²SCAN single point (11 atoms, 48 k-points, spin-polarised, light settings): 45 s on 4 vCPUs (Intel Xeon).", "r²SCAN single point with exchange couplings (11 atoms, 7×7×7 k-mesh, spin-polarised): 19 min on 32 vCPUs (Intel Xeon).", "UppASD, classical Heisenberg Monte Carlo temperature scan with the model's ground state and spin waves (2 spins and 68 couplings per cell, supercells of some thousands of spins): 38 s on 16 vCPUs (AMD EPYC).", "Together these used 11 vCPU-hours."]}}